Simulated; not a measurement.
{"formula": "VW2Se4S2", "space_group": "P3m1", "property": "magnetic moments under pressure", "method": {"name": "r²SCAN+rVV10, from cells of slightly less and more volume with the shape and atoms relaxed, at 0 K", "program": "dft", "known_error": "In our tests of r²SCAN on three strongly magnetic metals, the net moment's fall with pressure was within 12% of the measured one in two of them, but three times too small in YFe₂, and in 29 crystals whose d ln m/d ln V was 1 or more, another meta-GGA found no magnetic order in half, and typically differed by a factor of two in the rest."}, "notes": ["Its molecules, chains or layers are only weakly bound to one another, so the modulus, and any slope per GPa, is rough.", "The values leave out spin–orbit coupling.", "The remaining notes are on the crystal's structure and ground state.", "r²SCAN+rVV10 can give a metal moments that are too large, or that the real one lacks, and can choose the wrong order."], "caution": "Some of these results are doubtful; see the notes after them.", "values": {"log_moment_slope_with_log_volume": 0.37, "hydrostatic_bulk_modulus_GPa": 34.8}, "structure": {"cell": {"a": 3.267, "c": 19.731}, "sites": [["V", "1a", 0, 0, 0], ["W", "1a", 0, 0, 0.3481], ["W", "1b", "1/3", "2/3", 0.6815], ["Se", "1a", 0, 0, 0.5965], ["Se", "1a", 0, 0, 0.7665], ["Se", "1b", "1/3", "2/3", 0.2631], ["Se", "1b", "1/3", "2/3", 0.433], ["S", "1b", "1/3", "2/3", 0.0739], ["S", "1b", "1/3", "2/3", 0.926]], "relaxed_in": "r²SCAN+rVV10", "starting_structure": "a calculated one from the Alexandria database"}, "ground_state": {"method": "r²SCAN+rVV10", "program": "dft", "energy_above_hull_meV_per_atom": 52, "magnetic_order": "ferromagnetic", "kind_of_order_is_decided_in_this_method": false}, "notes_on_the_results": {"notes": ["With 2% less and more volume (steps of 0.02 in ln V), and the shape and atoms relaxed, in the same magnetic order, the pressure changes by +0.79 and −0.60 GPa, which is a bulk modulus of 34.8 GPa. Each 1% of volume changes a by 0.12% and c by 0.77%.", "The integral of the spin density's size, which is 0.17 μB per atom, changes by −0.85% when squeezed and by +0.63% when stretched, so d ln m/d ln V is 0.37. The net moment changes by +0.003 and −0.002 μB per formula unit.", "Its elastic constants didn't settle whether the structure is mechanically stable, and these results are for it with its symmetry kept.", "The remaining notes are on the crystal's structure and ground state.", "The magnetic order is undecided, since the lowest states are too close to rank with confidence.", "The ground state's bands, in r²SCAN+rVV10, touch or overlap only slightly, and that functional can close a real gap.", "Spin–orbit coupling takes the ground state's density of states at the Fermi level from 0.11 to 0.14 per eV per atom."]}, "run_times": {"this_property": ["r²SCAN+rVV10 relaxation in a fixed cell, 7 runs (9 atoms, 450 k-points, spin-polarised): from 37 s to 89 s (both of those: 3 steps) on 16 vCPUs (Intel Xeon), summing to 6.5 min."]}}